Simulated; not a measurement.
{"material": "amorphous Hf₀.₉In₀.₁O₁.₉₅ on GaN", "family": "amorphous insulators on GaN and silicon carbide", "design": {"channel": "GaN", "host": "Hf", "guest": "In", "share": 0.1, "nitrogen": 0}, "what": "one periodic stack of amorphous Hf₀.₉In₀.₁O₁.₉₅ and GaN(0001), with two interfaces", "formula": "Ga120Hf32In4H18N120O79", "method": "Quenched from the melt with the learned potential PET-MAD, and partly relaxed in r²SCAN with the channel's inner planes held. The barriers use this stack's line-up, HSE06 edges for the channel, and dielectric-dependent PBE0 edges for the vibrating glass. The channel is two mirrored halves, whose backs are capped with hydrogen and face each other across a gap.", "check_against_measurements": {"summary": "Barriers for holes were compared with 18 photoemission values from three groups, mostly of simple oxides on GaN. A change of insulator within one group's values was 0.63 eV off, against 1.03 eV for predicting no change, but among the metal oxides alone it was hardly better than predicting no change. Barriers for electrons failed the same check (1.6 eV off, no better than no change), and oxynitrides, the interface's own dipole and the other properties are unchecked.", "properties": {"barrier for holes": {"bar": "missed, with an error in a change of 0.63 eV, where 0.5 was allowed and predicting no change gives 1.03", "least_change_taken_as_resolved": "0.65 eV"}}, "failed": {"barrier for electrons": "an error in a change of 1.63 eV, against a bar of 0.50 and 1.60 for predicting no change"}}, "known_limit": "Against 12 measured cases on GaN and SiC, ten of this method's conduction edges were within about 0.8 eV, as often high as low. MgO's was about 3 eV too low, and that of an oxide of Al and Ti 1.5 eV too high. So a change in the barrier for electrons between insulators was no better than predicting none.", "caveats": ["By our own rule, a cell is partly crystallised if its cations' strongest Bragg peak is over half a perfect crystal's. Glassy ones have 0.15 to 0.4 of it, and some lie between.", "The hybrid's gaps of these glasses can miss those of real films by about 2 eV either way. Silica's is 9.9 eV against a measured 8.9 (Afanas'ev and Stesmans, 2000), and MgO's barriers on GaN are 2.3 eV for holes and 0.1 for electrons, against a measured 1.2 and 2.8 (Supardan and colleagues, 2019)."], "against_photoemission": "This very pair wasn't compared. In the check's HfO₂ on GaN, the barrier for holes is 0.31 eV above the median of 2 series of measurements (whose values span 1.3 eV). This design may miss by another amount.", "quench_ps": 13.8, "partly_crystallised": false, "strongest_bragg_peak_of_the_cations": 0.447, "barriers_ev": {"electrons": 1.172, "holes": 1.375}, "r2scan_gap_at_one_k_point_ev": 2.332, "largest_force_left_ev_angstrom": 0.066, "structure_from_learned_potential": {"lattice_angstrom": [[9.567, 5.524, 0.0], [-9.567, 5.524, 0.0], [0.0, 0.0, 44.435]], "sites_fractional": [["Ga", 0.9961, 0.4949, 0.6274], ["Ga", 0.1602, 0.8314, 0.6311], ["Ga", 0.9971, 0.9971, 0.6317], ["Ga", 0.1636, 0.3286, 0.631], ["Ga", 0.3296, 0.6653, 0.6313], ["Ga", 0.3331, 0.1647, 0.6305], ["Ga", 0.5016, 0.5014, 0.6326], ["Ga", 0.662, 0.829, 0.6321], ["Ga", 0.4984, 0.9953, 0.6315], ["Ga", 0.6624, 0.3282, 0.6324], ["Ga", 0.8321, 0.6651, 0.6309], ["Ga", 0.8308, 0.1645, 0.6317], ["N", 0.1642, 0.6664, 0.6166], ["N", 0.3312, 0.9964, 0.6176], ["N", 0.1655, 0.1626, 0.6167], ["N", 0.3324, 0.4985, 0.6182], ["N", 0.4972, 0.8302, 0.6168], ["N", 0.4997, 0.3344, 0.6175], ["N", 0.6638, 0.6648, 0.6169], ["N", 0.8291, 0.9966, 0.618], ["N", 0.6638, 0.1629, 0.6171], ["N", 0.8268, 0.4955, 0.6166], ["N", 0.9964, 0.8322, 0.6162], ["N", 0.9986, 0.3275, 0.6159], ["Ga", 0.1671, 0.6674, 0.5727], ["Ga", 0.3332, 0.9994, 0.5732], ["Ga", 0.1664, 0.1659, 0.573], ["Ga", 0.3336, 0.4999, 0.5735], ["Ga", 0.5, 0.8331, 0.5731], ["Ga", 0.5006, 0.3341, 0.5733], ["Ga", 0.666, 0.6664, 0.5732], ["Ga", 0.8327, 0.9994, 0.5736], ["Ga", 0.6665, 0.1663, 0.5732], ["Ga", 0.8315, 0.4994, 0.5728], ["Ga", 0.9995, 0.8334, 0.5727], ["Ga", 0.9999, 0.3317, 0.5724], ["N", 0.0, 0.5, 0.5586], ["N", 0.1667, 0.8333, 0.5586], ["N", 0.0, 0.0, 0.5586], ["N", 0.1667, 0.3333, 0.5586], ["N", 0.3333, 0.6667, 0.5586], ["N", 0.3333, 0.1667, 0.5586], ["N", 0.5, 0.5, 0.5586], ["N", 0.6667, 0.8333, 0.5586], ["N", 0.5, 0.0, 0.5586], ["N", 0.6667, 0.3333, 0.5586], ["N", 0.8333, 0.6667, 0.5586], ["N", 0.8333, 0.1667, 0.5586], ["Ga", 0.0, 0.5, 0.5145], ["Ga", 0.1667, 0.8333, 0.5145], ["Ga", 0.0, 0.0, 0.5145], ["Ga", 0.1667, 0.3333, 0.5145], ["Ga", 0.3333, 0.6667, 0.5145], ["Ga", 0.3333, 0.1667, 0.5145], ["Ga", 0.5, 0.5, 0.5145], ["Ga", 0.6667, 0.8333, 0.5145], ["Ga", 0.5, 0.0, 0.5145], ["Ga", 0.6667, 0.3333, 0.5145], ["Ga", 0.8333, 0.6667, 0.5145], ["Ga", 0.8333, 0.1667, 0.5145], ["N", 0.1667, 0.6667, 0.5001], ["N", 0.3333, 1.0, 0.5001], ["N", 0.1667, 0.1667, 0.5001], ["N", 0.3333, 0.5, 0.5001], ["N", 0.5, 0.8333, 0.5001], ["N", 0.5, 0.3333, 0.5001], ["N", 0.6667, 0.6667, 0.5001], ["N", 0.8333, 1.0, 0.5001], ["N", 0.6667, 0.1667, 0.5001], ["N", 0.8333, 0.5, 0.5001], ["N", 0.0, 0.8333, 0.5001], ["N", 1.0, 0.3333, 0.5001], ["Ga", 0.1667, 0.6667, 0.4561], ["Ga", 0.3333, 1.0, 0.4561], ["Ga", 0.1667, 0.1667, 0.4561], ["Ga", 0.3333, 0.5, 0.4561], ["Ga", 0.5, 0.8333, 0.4561], ["Ga", 0.5, 0.3333, 0.4561], ["Ga", 0.6667, 0.6667, 0.4561], ["Ga", 0.8333, 1.0, 0.4561], ["Ga", 0.6667, 0.1667, 0.4561], ["Ga", 0.8333, 0.5, 0.4561], ["Ga", 0.0, 0.8333, 0.4561], ["Ga", 1.0, 0.3333, 0.4561], ["N", 0.0, 0.5, 0.4417], ["N", 0.1667, 0.8333, 0.4417], ["N", 0.0, 0.0, 0.4417], ["N", 0.1667, 0.3333, 0.4417], ["N", 0.3333, 0.6667, 0.4417], ["N", 0.3333, 0.1667, 0.4417], ["N", 0.5, 0.5, 0.4417], ["N", 0.6667, 0.8333, 0.4417], ["N", 0.5, 0.0, 0.4417], ["N", 0.6667, 0.3333, 0.4417], ["N", 0.8333, 0.6667, 0.4417], ["N", 0.8333, 0.1667, 0.4417], ["Ga", 0.0, 0.5, 0.3976], ["Ga", 0.1667, 0.8333, 0.3976], ["Ga", 0.0, 0.0, 0.3976], ["Ga", 0.1667, 0.3333, 0.3976], ["Ga", 0.3333, 0.6667, 0.3976], ["Ga", 0.3333, 0.1667, 0.3976], ["Ga", 0.5, 0.5, 0.3976], ["Ga", 0.6667, 0.8333, 0.3976], ["Ga", 0.5, 0.0, 0.3976], ["Ga", 0.6667, 0.3333, 0.3976], ["Ga", 0.8333, 0.6667, 0.3976], ["Ga", 0.8333, 0.1667, 0.3976], ["N", 0.1667, 0.6667, 0.3832], ["N", 0.3333, 1.0, 0.3832], ["N", 0.1667, 0.1667, 0.3832], ["N", 0.3333, 0.5, 0.3832], ["N", 0.5, 0.8333, 0.3832], ["N", 0.5, 0.3333, 0.3832], ["N", 0.6667, 0.6667, 0.3832], ["N", 0.8333, 1.0, 0.3832], ["N", 0.6667, 0.1667, 0.3832], ["N", 0.8333, 0.5, 0.3832], ["N", 0.0, 0.8333, 0.3832], ["N", 1.0, 0.3333, 0.3832], ["H", 0.3333, 1.0, 0.3603], ["H", 0.1667, 0.1667, 0.3603], ["H", 0.3333, 0.5, 0.3603], ["H", 0.5, 0.8333, 0.3603], ["H", 0.6667, 0.6667, 0.3603], ["H", 0.6667, 0.1667, 0.3603], ["H", 0.8333, 0.5, 0.3603], ["H", 0.0, 0.8333, 0.3603], ["H", 1.0, 0.3333, 0.3603], ["Ga", 0.0014, 0.5006, 0.0011], ["Ga", 0.1699, 0.8377, 0.0], ["Ga", 0.0045, 0.0034, 0.0001], ["Ga", 0.1728, 0.3403, 0.9997], ["Ga", 0.3396, 0.6739, 0.0013], ["Ga", 0.337, 0.1702, 0.9988], ["Ga", 0.504, 0.5046, 0.9988], ["Ga", 0.6721, 0.8374, 0.0005], ["Ga", 0.5058, 0.0077, 0.9984], ["Ga", 0.6711, 0.3372, 0.9994], ["Ga", 0.8367, 0.6702, 0.0004], ["Ga", 0.8392, 0.1699, 0.0012], ["N", 0.1698, 0.6708, 0.0147], ["N", 0.3379, 0.0029, 0.014], ["N", 0.1711, 0.1716, 0.0139], ["N", 0.3387, 0.5055, 0.0141], ["N", 0.5056, 0.8417, 0.0145], ["N", 0.5036, 0.3372, 0.0136], ["N", 0.6692, 0.669, 0.0144], ["N", 0.8383, 0.0032, 0.0149], ["N", 0.6711, 0.1709, 0.0139], ["N", 0.8356, 0.5032, 0.0147], ["N", 0.0033, 0.8365, 0.0144], ["N", 0.0054, 0.3361, 0.0151], ["Ga", 0.1671, 0.6675, 0.0584], ["Ga", 0.3343, 0.0004, 0.0579], ["Ga", 0.1675, 0.1674, 0.0579], ["Ga", 0.3342, 0.5005, 0.0582], ["Ga", 0.5009, 0.8351, 0.0583], ["Ga", 0.5004, 0.3338, 0.0577], ["Ga", 0.6667, 0.6667, 0.0582], ["Ga", 0.8341, 0.0002, 0.0586], ["Ga", 0.6668, 0.167, 0.0581], ["Ga", 0.8334, 0.5003, 0.0584], ["Ga", 0.0005, 0.8337, 0.0583], ["Ga", 0.0011, 0.3337, 0.0587], ["N", 0.0, 0.5, 0.0729], ["N", 0.1667, 0.8333, 0.0729], ["N", 0.0, 0.0, 0.0729], ["N", 0.1667, 0.3333, 0.0729], ["N", 0.3333, 0.6667, 0.0729], ["N", 0.3333, 0.1667, 0.0729], ["N", 0.5, 0.5, 0.0729], ["N", 0.6667, 0.8333, 0.0729], ["N", 0.5, 0.0, 0.0729], ["N", 0.6667, 0.3333, 0.0729], ["N", 0.8333, 0.6667, 0.0729], ["N", 0.8333, 0.1667, 0.0729], ["Ga", 0.0, 0.5, 0.1169], ["Ga", 0.1667, 0.8333, 0.1169], ["Ga", 0.0, 0.0, 0.1169], ["Ga", 0.1667, 0.3333, 0.1169], ["Ga", 0.3333, 0.6667, 0.1169], ["Ga", 0.3333, 0.1667, 0.1169], ["Ga", 0.5, 0.5, 0.1169], ["Ga", 0.6667, 0.8333, 0.1169], ["Ga", 0.5, 0.0, 0.1169], ["Ga", 0.6667, 0.3333, 0.1169], ["Ga", 0.8333, 0.6667, 0.1169], ["Ga", 0.8333, 0.1667, 0.1169], ["N", 0.1667, 0.6667, 0.1313], ["N", 0.3333, 1.0, 0.1313], ["N", 0.1667, 0.1667, 0.1313], ["N", 0.3333, 0.5, 0.1313], ["N", 0.5, 0.8333, 0.1313], ["N", 0.5, 0.3333, 0.1313], ["N", 0.6667, 0.6667, 0.1313], ["N", 0.8333, 1.0, 0.1313], ["N", 0.6667, 0.1667, 0.1313], ["N", 0.8333, 0.5, 0.1313], ["N", 0.0, 0.8333, 0.1313], ["N", 1.0, 0.3333, 0.1313], ["Ga", 0.1667, 0.6667, 0.1753], ["Ga", 0.3333, 1.0, 0.1753], ["Ga", 0.1667, 0.1667, 0.1753], ["Ga", 0.3333, 0.5, 0.1753], ["Ga", 0.5, 0.8333, 0.1753], ["Ga", 0.5, 0.3333, 0.1753], ["Ga", 0.6667, 0.6667, 0.1753], ["Ga", 0.8333, 1.0, 0.1753], ["Ga", 0.6667, 0.1667, 0.1753], ["Ga", 0.8333, 0.5, 0.1753], ["Ga", 0.0, 0.8333, 0.1753], ["Ga", 1.0, 0.3333, 0.1753], ["N", 0.0, 0.5, 0.1898], ["N", 0.1667, 0.8333, 0.1898], ["N", 0.0, 0.0, 0.1898], ["N", 0.1667, 0.3333, 0.1898], ["N", 0.3333, 0.6667, 0.1898], ["N", 0.3333, 0.1667, 0.1898], ["N", 0.5, 0.5, 0.1898], ["N", 0.6667, 0.8333, 0.1898], ["N", 0.5, 0.0, 0.1898], ["N", 0.6667, 0.3333, 0.1898], ["N", 0.8333, 0.6667, 0.1898], ["N", 0.8333, 0.1667, 0.1898], ["Ga", 0.0, 0.5, 0.2338], ["Ga", 0.1667, 0.8333, 0.2338], ["Ga", 0.0, 0.0, 0.2338], ["Ga", 0.1667, 0.3333, 0.2338], ["Ga", 0.3333, 0.6667, 0.2338], ["Ga", 0.3333, 0.1667, 0.2338], ["Ga", 0.5, 0.5, 0.2338], ["Ga", 0.6667, 0.8333, 0.2338], ["Ga", 0.5, 0.0, 0.2338], ["Ga", 0.6667, 0.3333, 0.2338], ["Ga", 0.8333, 0.6667, 0.2338], ["Ga", 0.8333, 0.1667, 0.2338], ["N", 0.1667, 0.6667, 0.2482], ["N", 0.3333, 1.0, 0.2482], ["N", 0.1667, 0.1667, 0.2482], ["N", 0.3333, 0.5, 0.2482], ["N", 0.5, 0.8333, 0.2482], ["N", 0.5, 0.3333, 0.2482], ["N", 0.6667, 0.6667, 0.2482], ["N", 0.8333, 1.0, 0.2482], ["N", 0.6667, 0.1667, 0.2482], ["N", 0.8333, 0.5, 0.2482], ["N", 0.0, 0.8333, 0.2482], ["N", 1.0, 0.3333, 0.2482], ["H", 0.3333, 1.0, 0.2712], ["H", 0.1667, 0.1667, 0.2712], ["H", 0.3333, 0.5, 0.2712], ["H", 0.5, 0.8333, 0.2712], ["H", 0.6667, 0.6667, 0.2712], ["H", 0.6667, 0.1667, 0.2712], ["H", 0.8333, 0.5, 0.2712], ["H", 0.0, 0.8333, 0.2712], ["H", 1.0, 0.3333, 0.2712], ["O", 0.5893, 0.7532, 0.729], ["O", 0.7268, 0.474, 0.8501], ["Hf", 0.7486, 0.6231, 0.8171], ["O", 0.665, 0.8426, 0.9598], ["O", 0.6192, 0.9174, 0.7859], ["Hf", 0.1599, 0.5865, 0.8164], ["O", 0.1847, 0.3451, 0.9575], ["Hf", 0.0538, 0.9445, 0.8107], ["O", 0.8362, 0.1852, 0.8428], ["O", 0.1763, 0.1842, 0.8081], ["O", 0.2856, 0.9923, 0.7167], ["O", 0.9979, 0.065, 0.8477], ["O", 0.2981, 0.4095, 0.7321], ["O", 0.6546, 0.2954, 0.6741], ["Hf", 0.3363, 0.3326, 0.6952], ["O", 0.8308, 0.6734, 0.9585], ["O", 0.6291, 0.8006, 0.6735], ["O", 0.8708, 0.8391, 0.7242], ["O", 0.1263, 0.8198, 0.6726], ["O", 0.2649, 0.8036, 0.7982], ["Hf", 0.2323, 0.2095, 0.7632], ["O", 0.3638, 0.3055, 0.853], ["Hf", 0.159, 0.6527, 0.9372], ["O", 0.1577, 0.686, 0.857], ["O", 0.1965, 0.2671, 0.9057], ["O", 0.3543, 0.6158, 0.84], ["Hf", 0.9593, 0.831, 0.9265], ["O", 0.7897, 0.0508, 0.7366], ["Hf", 0.7709, 0.3166, 0.8247], ["Hf", 0.9901, 0.1958, 0.8111], ["O", 0.9132, 0.9813, 0.9063], ["Hf", 0.6797, 0.5027, 0.9321], ["O", 0.9245, 0.7555, 0.8432], ["O", 0.7114, 0.3551, 0.9025], ["O", 0.8186, 0.6723, 0.6715], ["Hf", 0.2901, 0.8873, 0.7547], ["O", 0.4742, 0.6826, 0.9054], ["In", 0.1257, 0.6518, 0.6944], ["O", 0.1311, 0.3853, 0.828], ["O", 0.4588, 0.8788, 0.8456], ["O", 0.167, 0.836, 0.9575], ["Hf", 0.7326, 0.2058, 0.9281], ["Hf", 0.3456, 0.4621, 0.924], ["O", 0.7143, 0.5639, 0.7363], ["O", 0.5214, 0.0247, 0.9548], ["O", 0.4654, 0.0596, 0.7811], ["Hf", 0.6903, 0.6722, 0.7007], ["O", 0.8389, 0.1811, 0.6734], ["Hf", 0.3269, 0.0151, 0.9296], ["Hf", 0.8394, 0.3442, 0.6979], ["O", 0.422, 0.2567, 0.7284], ["O", 0.5071, 0.4361, 0.904], ["Hf", 0.918, 0.6099, 0.7575], ["In", 0.1929, 0.1224, 0.8726], ["Hf", 0.3345, 0.7124, 0.8775], ["In", 0.978, 0.1547, 0.7011], ["O", 0.3476, 0.6934, 0.9596], ["In", 0.5813, 0.3785, 0.7576], ["O", 0.6887, 0.3461, 0.9576], ["Hf", 0.1708, 0.4735, 0.7497], ["Hf", 0.7652, 0.8751, 0.7582], ["Hf", 0.483, 0.1308, 0.7009], ["O", 0.4147, 0.3581, 0.7842], ["Hf", 0.5284, 0.8464, 0.934], ["O", 0.9263, 0.5299, 0.7184], ["O", 0.5645, 0.1961, 0.8372], ["O", 0.1714, 0.3078, 0.6722], ["O", 0.922, 0.0002, 0.7889], ["O", 0.0034, 0.0034, 0.9583], ["O", 0.3607, 0.1801, 0.6722], ["O", 0.6636, 0.2442, 0.7312], ["O", 0.9522, 0.4895, 0.835], ["O", 0.857, 0.1822, 0.9595], ["Hf", 0.3939, 0.9919, 0.8237], ["O", 0.1335, 0.1232, 0.7219], ["O", 0.0834, 0.7783, 0.7372], ["O", 0.9984, 0.9992, 0.6732], ["O", 0.8079, 0.2345, 0.7882], ["O", 0.4897, 0.9621, 0.7306], ["O", 0.5472, 0.5681, 0.8297], ["O", 0.0364, 0.6889, 0.9092], ["O", 0.0481, 0.5434, 0.7755], ["O", 0.8048, 0.6588, 0.9017], ["O", 0.2231, 0.9931, 0.8391], ["O", 0.9276, 0.7526, 0.7879], ["O", 0.3391, 0.1513, 0.9584], ["O", 0.7463, 0.4635, 0.7903], ["Hf", 0.0197, 0.1729, 0.9333], ["Hf", 0.5553, 0.7684, 0.8209], ["O", 0.214, 0.5439, 0.9074], ["O", 0.2944, 0.5502, 0.7867], ["O", 0.987, 0.4827, 0.668], ["O", 0.2768, 0.6965, 0.73], ["O", 0.654, 0.0156, 0.9053], ["Hf", 0.6565, 0.0882, 0.7613], ["Hf", 0.817, 0.0366, 0.8744], ["Hf", 0.539, 0.3182, 0.8726], ["O", 0.4964, 0.9832, 0.6738], ["O", 0.4236, 0.1388, 0.8942], ["O", 0.0148, 0.5058, 0.9605], ["O", 0.6993, 0.864, 0.8503], ["O", 0.6799, 0.7281, 0.7909], ["O", 0.3192, 0.6792, 0.673], ["Hf", 0.9392, 0.618, 0.8692], ["O", 0.1926, 0.0045, 0.7745], ["O", 0.0053, 0.3444, 0.7199], ["O", 0.0904, 0.2802, 0.7696], ["O", 0.5079, 0.5034, 0.9566], ["Hf", 0.0757, 0.9223, 0.7057], ["Hf", 0.3391, 0.4209, 0.8203], ["Hf", 0.4791, 0.8107, 0.7007], ["O", 0.5051, 0.5004, 0.6768], ["O", 0.1478, 0.97, 0.9069], ["O", 0.3424, 0.8398, 0.9118], ["O", 0.9025, 0.2215, 0.9047]]}, "structure_after_r2scan": {"lattice_angstrom": [[9.567, 5.524, 0.0], [-9.567, 5.524, 0.0], [0.0, 0.0, 44.435]], "sites_fractional": [["Ga", 0.9946, 0.4932, 0.6278], ["Ga", 0.159, 0.8294, 0.6313], ["Ga", 0.9961, 0.9955, 0.6319], ["Ga", 0.1625, 0.3269, 0.6313], ["Ga", 0.3283, 0.6637, 0.6316], ["Ga", 0.3318, 0.1629, 0.6307], ["Ga", 0.5002, 0.4995, 0.633], ["Ga", 0.6609, 0.8276, 0.6322], ["Ga", 0.4976, 0.9939, 0.6316], ["Ga", 0.6613, 0.3265, 0.6325], ["Ga", 0.8311, 0.6638, 0.6311], ["Ga", 0.8299, 0.1631, 0.6318], ["N", 0.1629, 0.6646, 0.6167], ["N", 0.3302, 0.9949, 0.6177], ["N", 0.1645, 0.1612, 0.6168], ["N", 0.3315, 0.4972, 0.6184], ["N", 0.496, 0.8286, 0.6169], ["N", 0.4985, 0.3328, 0.6176], ["N", 0.6626, 0.6632, 0.6171], ["N", 0.8284, 0.9953, 0.618], ["N", 0.6629, 0.1616, 0.6171], ["N", 0.8258, 0.4942, 0.6167], ["N", 0.9957, 0.8307, 0.6163], ["N", 0.9978, 0.3264, 0.616], ["Ga", 0.1669, 0.6672, 0.5728], ["Ga", 0.3331, 0.9992, 0.5733], ["Ga", 0.1663, 0.1657, 0.5731], ["Ga", 0.3335, 0.4997, 0.5737], ["Ga", 0.4999, 0.833, 0.5732], ["Ga", 0.5004, 0.334, 0.5734], ["Ga", 0.6659, 0.6662, 0.5733], ["Ga", 0.8326, 0.9993, 0.5736], ["Ga", 0.6664, 0.1662, 0.5733], ["Ga", 0.8313, 0.4992, 0.5729], ["Ga", 0.9994, 0.8333, 0.5729], ["Ga", 0.9999, 0.3317, 0.5726], ["N", 0.0, 0.5, 0.5586], ["N", 0.1667, 0.8333, 0.5586], ["N", 0.0, 0.0, 0.5586], ["N", 0.1667, 0.3333, 0.5586], ["N", 0.3333, 0.6667, 0.5586], ["N", 0.3333, 0.1667, 0.5586], ["N", 0.5, 0.5, 0.5586], ["N", 0.6667, 0.8333, 0.5586], ["N", 0.5, 0.0, 0.5586], ["N", 0.6667, 0.3333, 0.5586], ["N", 0.8333, 0.6667, 0.5586], ["N", 0.8333, 0.1667, 0.5586], ["Ga", 0.0, 0.5, 0.5145], ["Ga", 0.1667, 0.8333, 0.5145], ["Ga", 0.0, 0.0, 0.5145], ["Ga", 0.1667, 0.3333, 0.5145], ["Ga", 0.3333, 0.6667, 0.5145], ["Ga", 0.3333, 0.1667, 0.5145], ["Ga", 0.5, 0.5, 0.5145], ["Ga", 0.6667, 0.8333, 0.5145], ["Ga", 0.5, 0.0, 0.5145], ["Ga", 0.6667, 0.3333, 0.5145], ["Ga", 0.8333, 0.6667, 0.5145], ["Ga", 0.8333, 0.1667, 0.5145], ["N", 0.1667, 0.6667, 0.5001], ["N", 0.3333, 1.0, 0.5001], ["N", 0.1667, 0.1667, 0.5001], ["N", 0.3333, 0.5, 0.5001], ["N", 0.5, 0.8333, 0.5001], ["N", 0.5, 0.3333, 0.5001], ["N", 0.6667, 0.6667, 0.5001], ["N", 0.8333, 1.0, 0.5001], ["N", 0.6667, 0.1667, 0.5001], ["N", 0.8333, 0.5, 0.5001], ["N", 0.0, 0.8333, 0.5001], ["N", 1.0, 0.3333, 0.5001], ["Ga", 0.1667, 0.6667, 0.4561], ["Ga", 0.3333, 1.0, 0.4561], ["Ga", 0.1667, 0.1667, 0.4561], ["Ga", 0.3333, 0.5, 0.4561], ["Ga", 0.5, 0.8333, 0.4561], ["Ga", 0.5, 0.3333, 0.4561], ["Ga", 0.6667, 0.6667, 0.4561], ["Ga", 0.8333, 1.0, 0.4561], ["Ga", 0.6667, 0.1667, 0.4561], ["Ga", 0.8333, 0.5, 0.4561], ["Ga", 0.0, 0.8333, 0.4561], ["Ga", 1.0, 0.3333, 0.4561], ["N", 0.0, 0.5, 0.4417], ["N", 0.1667, 0.8333, 0.4417], ["N", 0.0, 0.0, 0.4417], ["N", 0.1667, 0.3333, 0.4417], ["N", 0.3333, 0.6667, 0.4417], ["N", 0.3333, 0.1667, 0.4417], ["N", 0.5, 0.5, 0.4417], ["N", 0.6667, 0.8333, 0.4417], ["N", 0.5, 0.0, 0.4417], ["N", 0.6667, 0.3333, 0.4417], ["N", 0.8333, 0.6667, 0.4417], ["N", 0.8333, 0.1667, 0.4417], ["Ga", 0.0, 0.5, 0.3976], ["Ga", 0.1667, 0.8333, 0.3976], ["Ga", 0.0, 0.0, 0.3976], ["Ga", 0.1667, 0.3333, 0.3976], ["Ga", 0.3333, 0.6667, 0.3976], ["Ga", 0.3333, 0.1667, 0.3976], ["Ga", 0.5, 0.5, 0.3976], ["Ga", 0.6667, 0.8333, 0.3976], ["Ga", 0.5, 0.0, 0.3976], ["Ga", 0.6667, 0.3333, 0.3976], ["Ga", 0.8333, 0.6667, 0.3976], ["Ga", 0.8333, 0.1667, 0.3976], ["N", 0.1667, 0.6667, 0.3832], ["N", 0.3333, 1.0, 0.3832], ["N", 0.1667, 0.1667, 0.3832], ["N", 0.3333, 0.5, 0.3832], ["N", 0.5, 0.8333, 0.3832], ["N", 0.5, 0.3333, 0.3832], ["N", 0.6667, 0.6667, 0.3832], ["N", 0.8333, 1.0, 0.3832], ["N", 0.6667, 0.1667, 0.3832], ["N", 0.8333, 0.5, 0.3832], ["N", 0.0, 0.8333, 0.3832], ["N", 1.0, 0.3333, 0.3832], ["H", 0.3333, 1.0, 0.3603], ["H", 0.1667, 0.1667, 0.3603], ["H", 0.3333, 0.5, 0.3603], ["H", 0.5, 0.8333, 0.3603], ["H", 0.6667, 0.6667, 0.3603], ["H", 0.6667, 0.1667, 0.3603], ["H", 0.8333, 0.5, 0.3603], ["H", 0.0, 0.8333, 0.3603], ["H", 1.0, 0.3333, 0.3603], ["Ga", 0.0011, 0.5012, 0.0013], ["Ga", 0.1708, 0.8388, 0.0003], ["Ga", 0.0043, 0.0046, 0.9997], ["Ga", 0.1719, 0.3397, 0.9996], ["Ga", 0.3386, 0.6732, 0.0016], ["Ga", 0.3371, 0.1705, 0.9994], ["Ga", 0.5036, 0.5049, 0.999], ["Ga", 0.672, 0.837, 0.0006], ["Ga", 0.5048, 0.0054, 0.9993], ["Ga", 0.67, 0.3372, 0.9988], ["Ga", 0.8376, 0.6718, 0.0004], ["Ga", 0.8365, 0.1703, 0.0], ["N", 0.1697, 0.6713, 0.0148], ["N", 0.3381, 0.0034, 0.0144], ["N", 0.1708, 0.1717, 0.0139], ["N", 0.3379, 0.5049, 0.0141], ["N", 0.5054, 0.8403, 0.0148], ["N", 0.5039, 0.338, 0.0136], ["N", 0.6697, 0.6692, 0.0145], ["N", 0.8381, 0.0047, 0.0144], ["N", 0.6701, 0.1714, 0.0138], ["N", 0.8347, 0.5033, 0.0144], ["N", 0.0041, 0.8383, 0.0142], ["N", 0.0039, 0.3354, 0.0147], ["Ga", 0.167, 0.6676, 0.0585], ["Ga", 0.3342, 0.0004, 0.0582], ["Ga", 0.1673, 0.1673, 0.0579], ["Ga", 0.334, 0.5003, 0.0583], ["Ga", 0.5009, 0.8349, 0.0584], ["Ga", 0.5007, 0.334, 0.0577], ["Ga", 0.6667, 0.6666, 0.0583], ["Ga", 0.8341, 0.0007, 0.0582], ["Ga", 0.6669, 0.1673, 0.058], ["Ga", 0.833, 0.5002, 0.0583], ["Ga", 0.0006, 0.8341, 0.0583], ["Ga", 0.0007, 0.3333, 0.0584], ["N", 0.0, 0.5, 0.0729], ["N", 0.1667, 0.8333, 0.0729], ["N", 0.0, 0.0, 0.0729], ["N", 0.1667, 0.3333, 0.0729], ["N", 0.3333, 0.6667, 0.0729], ["N", 0.3333, 0.1667, 0.0729], ["N", 0.5, 0.5, 0.0729], ["N", 0.6667, 0.8333, 0.0729], ["N", 0.5, 0.0, 0.0729], ["N", 0.6667, 0.3333, 0.0729], ["N", 0.8333, 0.6667, 0.0729], ["N", 0.8333, 0.1667, 0.0729], ["Ga", 0.0, 0.5, 0.1169], ["Ga", 0.1667, 0.8333, 0.1169], ["Ga", 0.0, 0.0, 0.1169], ["Ga", 0.1667, 0.3333, 0.1169], ["Ga", 0.3333, 0.6667, 0.1169], ["Ga", 0.3333, 0.1667, 0.1169], ["Ga", 0.5, 0.5, 0.1169], ["Ga", 0.6667, 0.8333, 0.1169], ["Ga", 0.5, 0.0, 0.1169], ["Ga", 0.6667, 0.3333, 0.1169], ["Ga", 0.8333, 0.6667, 0.1169], ["Ga", 0.8333, 0.1667, 0.1169], ["N", 0.1667, 0.6667, 0.1313], ["N", 0.3333, 1.0, 0.1313], ["N", 0.1667, 0.1667, 0.1313], ["N", 0.3333, 0.5, 0.1313], ["N", 0.5, 0.8333, 0.1313], ["N", 0.5, 0.3333, 0.1313], ["N", 0.6667, 0.6667, 0.1313], ["N", 0.8333, 1.0, 0.1313], ["N", 0.6667, 0.1667, 0.1313], ["N", 0.8333, 0.5, 0.1313], ["N", 0.0, 0.8333, 0.1313], ["N", 1.0, 0.3333, 0.1313], ["Ga", 0.1667, 0.6667, 0.1753], ["Ga", 0.3333, 1.0, 0.1753], ["Ga", 0.1667, 0.1667, 0.1753], ["Ga", 0.3333, 0.5, 0.1753], ["Ga", 0.5, 0.8333, 0.1753], ["Ga", 0.5, 0.3333, 0.1753], ["Ga", 0.6667, 0.6667, 0.1753], ["Ga", 0.8333, 1.0, 0.1753], ["Ga", 0.6667, 0.1667, 0.1753], ["Ga", 0.8333, 0.5, 0.1753], ["Ga", 0.0, 0.8333, 0.1753], ["Ga", 1.0, 0.3333, 0.1753], ["N", 0.0, 0.5, 0.1898], ["N", 0.1667, 0.8333, 0.1898], ["N", 0.0, 0.0, 0.1898], ["N", 0.1667, 0.3333, 0.1898], ["N", 0.3333, 0.6667, 0.1898], ["N", 0.3333, 0.1667, 0.1898], ["N", 0.5, 0.5, 0.1898], ["N", 0.6667, 0.8333, 0.1898], ["N", 0.5, 0.0, 0.1898], ["N", 0.6667, 0.3333, 0.1898], ["N", 0.8333, 0.6667, 0.1898], ["N", 0.8333, 0.1667, 0.1898], ["Ga", 0.0, 0.5, 0.2338], ["Ga", 0.1667, 0.8333, 0.2338], ["Ga", 0.0, 0.0, 0.2338], ["Ga", 0.1667, 0.3333, 0.2338], ["Ga", 0.3333, 0.6667, 0.2338], ["Ga", 0.3333, 0.1667, 0.2338], ["Ga", 0.5, 0.5, 0.2338], ["Ga", 0.6667, 0.8333, 0.2338], ["Ga", 0.5, 0.0, 0.2338], ["Ga", 0.6667, 0.3333, 0.2338], ["Ga", 0.8333, 0.6667, 0.2338], ["Ga", 0.8333, 0.1667, 0.2338], ["N", 0.1667, 0.6667, 0.2482], ["N", 0.3333, 1.0, 0.2482], ["N", 0.1667, 0.1667, 0.2482], ["N", 0.3333, 0.5, 0.2482], ["N", 0.5, 0.8333, 0.2482], ["N", 0.5, 0.3333, 0.2482], ["N", 0.6667, 0.6667, 0.2482], ["N", 0.8333, 1.0, 0.2482], ["N", 0.6667, 0.1667, 0.2482], ["N", 0.8333, 0.5, 0.2482], ["N", 0.0, 0.8333, 0.2482], ["N", 1.0, 0.3333, 0.2482], ["H", 0.3333, 1.0, 0.2712], ["H", 0.1667, 0.1667, 0.2712], ["H", 0.3333, 0.5, 0.2712], ["H", 0.5, 0.8333, 0.2712], ["H", 0.6667, 0.6667, 0.2712], ["H", 0.6667, 0.1667, 0.2712], ["H", 0.8333, 0.5, 0.2712], ["H", 0.0, 0.8333, 0.2712], ["H", 1.0, 0.3333, 0.2712], ["O", 0.5841, 0.7461, 0.7291], ["O", 0.7089, 0.4602, 0.8494], ["Hf", 0.742, 0.6148, 0.8178], ["O", 0.6634, 0.838, 0.9599], ["O", 0.6143, 0.9094, 0.7857], ["Hf", 0.1474, 0.5722, 0.818], ["O", 0.1797, 0.3439, 0.9575], ["Hf", 0.0471, 0.9336, 0.8111], ["O", 0.8247, 0.1723, 0.8424], ["O", 0.1717, 0.1802, 0.809], ["O", 0.281, 0.9868, 0.7173], ["O", 0.9859, 0.0522, 0.8464], ["O", 0.2927, 0.4028, 0.7327], ["O", 0.6511, 0.2915, 0.674], ["Hf", 0.332, 0.3278, 0.6958], ["O", 0.837, 0.68, 0.9585], ["O", 0.6271, 0.7981, 0.6734], ["O", 0.8665, 0.8344, 0.7243], ["O", 0.1237, 0.8156, 0.6728], ["O", 0.2551, 0.7944, 0.7985], ["Hf", 0.2257, 0.2014, 0.7638], ["O", 0.362, 0.2911, 0.8547], ["Hf", 0.1587, 0.6546, 0.9375], ["O", 0.1462, 0.6684, 0.8584], ["O", 0.1899, 0.2696, 0.9049], ["O", 0.3457, 0.6048, 0.8409], ["Hf", 0.9684, 0.8377, 0.9261], ["O", 0.784, 0.0429, 0.7367], ["Hf", 0.76, 0.3043, 0.8247], ["Hf", 0.9811, 0.1867, 0.8108], ["O", 0.9241, 0.9891, 0.9048], ["Hf", 0.6842, 0.5118, 0.9323], ["O", 0.9144, 0.7368, 0.8442], ["O", 0.7527, 0.3972, 0.9014], ["O", 0.816, 0.6683, 0.6716], ["Hf", 0.2847, 0.8793, 0.7551], ["O", 0.4674, 0.6733, 0.9059], ["In", 0.1213, 0.6469, 0.695], ["O", 0.1208, 0.3736, 0.829], ["O", 0.4488, 0.8695, 0.8452], ["O", 0.1738, 0.8416, 0.9577], ["Hf", 0.7195, 0.2083, 0.9254], ["Hf", 0.3427, 0.4605, 0.9244], ["O", 0.7094, 0.5604, 0.7365], ["O", 0.5146, 0.0129, 0.9562], ["O", 0.4601, 0.0515, 0.7813], ["Hf", 0.688, 0.6691, 0.7008], ["O", 0.836, 0.1773, 0.6735], ["Hf", 0.3409, 0.0198, 0.931], ["Hf", 0.8345, 0.3393, 0.6981], ["O", 0.4173, 0.251, 0.7288], ["O", 0.5066, 0.4302, 0.9047], ["Hf", 0.9132, 0.602, 0.7582], ["In", 0.1734, 0.1182, 0.8721], ["Hf", 0.3279, 0.7057, 0.8777], ["In", 0.9725, 0.1485, 0.7018], ["O", 0.3445, 0.6899, 0.9599], ["In", 0.5749, 0.3767, 0.7579], ["O", 0.6839, 0.3466, 0.9566], ["Hf", 0.1655, 0.4664, 0.7505], ["Hf", 0.7598, 0.8673, 0.7588], ["Hf", 0.478, 0.1247, 0.7012], ["O", 0.4073, 0.3493, 0.7849], ["Hf", 0.5266, 0.841, 0.9342], ["O", 0.9206, 0.5239, 0.7189], ["O", 0.5546, 0.1829, 0.839], ["O", 0.1692, 0.3045, 0.6724], ["O", 0.9204, 0.9936, 0.7882], ["O", 0.0029, 0.0073, 0.9578], ["O", 0.3562, 0.1751, 0.6724], ["O", 0.6586, 0.236, 0.7309], ["O", 0.9381, 0.4745, 0.8361], ["O", 0.8449, 0.1812, 0.9581], ["Hf", 0.3848, 0.9831, 0.8236], ["O", 0.1297, 0.1176, 0.7222], ["O", 0.0776, 0.772, 0.7377], ["O", 0.9958, 0.9953, 0.6733], ["O", 0.8009, 0.2258, 0.7882], ["O", 0.4836, 0.954, 0.7307], ["O", 0.5375, 0.559, 0.8296], ["O", 0.0365, 0.6948, 0.9096], ["O", 0.04, 0.5333, 0.7765], ["O", 0.8054, 0.6701, 0.9022], ["O", 0.2164, 0.9859, 0.8398], ["O", 0.9214, 0.744, 0.7884], ["O", 0.3423, 0.1525, 0.959], ["O", 0.7399, 0.4556, 0.7903], ["Hf", 0.0116, 0.1761, 0.9327], ["Hf", 0.5463, 0.7586, 0.8209], ["O", 0.2074, 0.5412, 0.9082], ["O", 0.2856, 0.5369, 0.788], ["O", 0.9829, 0.4788, 0.6683], ["O", 0.2694, 0.688, 0.7309], ["O", 0.6518, 0.0035, 0.9054], ["Hf", 0.651, 0.0801, 0.7612], ["Hf", 0.8071, 0.0286, 0.8745], ["Hf", 0.5402, 0.3137, 0.8739], ["O", 0.4931, 0.9795, 0.6738], ["O", 0.5062, 0.1604, 0.9043], ["O", 0.0135, 0.5101, 0.9608], ["O", 0.6885, 0.854, 0.8506], ["O", 0.675, 0.7211, 0.7916], ["O", 0.3165, 0.676, 0.6733], ["Hf", 0.9223, 0.5974, 0.8724], ["O", 0.1871, 0.9974, 0.7753], ["O", 0.0008, 0.3393, 0.7202], ["O", 0.0833, 0.2715, 0.7699], ["O", 0.5066, 0.5057, 0.9569], ["Hf", 0.0719, 0.9169, 0.7059], ["Hf", 0.3318, 0.4108, 0.8212], ["Hf", 0.4768, 0.8063, 0.7008], ["O", 0.5008, 0.4959, 0.6771], ["O", 0.1679, 0.9836, 0.9067], ["O", 0.3423, 0.8381, 0.9116], ["O", 0.8913, 0.2183, 0.9033]]}, "definitions": "The barrier for holes is the channel's valence edge less the insulator's, and that for electrons is the insulator's conduction edge less the channel's. By our own rule, the glass's valence edge passes over one filled level for every 20 anions, which in oxides usually puts it 0.2 to 0.7 eV under the highest, and with nitrogen can put it further. Its conduction edge passes over up to as many empty levels that are spread over fewer than ten atoms.", "run_times": ["r²SCAN and HSE06 on the channel's crystal (4 atoms): 11 s on 16 vCPUs (Intel Xeon).", "melt, quench and vibrations of the glass with PET-MAD, 6 runs (106 atoms): 1,585 to 1,782 s each on 4 vCPUs (AMD EPYC, Intel Xeon).", "r²SCAN relaxation of the glass in the DFT code, 6 runs (106 atoms): 212 to 595 s each on 16 vCPUs (AMD EPYC).", "levels of the glass in the DFT code, once with HSE06 and twice with dielectric-dependent PBE0, 6 runs (106 atoms): 540 to 1,050 s each on 16 vCPUs (AMD EPYC).", "melt and quench of the insulator on the channel with PET-MAD, 10 runs (283 atoms): 709 to 3,453 s each on 16 vCPUs (AMD EPYC, Intel Xeon).", "r²SCAN relaxation of the stack in the DFT code, 10 runs (373 atoms): 553 to 808 s each on 16 vCPUs (AMD EPYC, Intel Xeon)."]}